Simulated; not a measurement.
{"formula": "Fe5Rh6Pt", "space_group": "Cmmm", "property": "electric field gradients and quadrupole couplings", "method": {"name": "r²SCAN", "program": "dft", "known_error": "These runs use the DFT code's usual PAW data, as the ground state did."}, "notes": ["The gradients are for atoms at rest. Vzz is the tensor's principal value of largest size. A site's number counts its element's sites in the structure's order.", "Spin–orbit coupling is left out, which can move the gradients at and beside Pt. In our tests it moved some heavy elements' by next to nothing, and Bi's in Bi₂Se₃ by over half.", "We haven't compared a gradient at Pt with measurement, so the known error doesn't cover it.", "The gradients are those of the magnetic state, whose order, uneven filling of the orbitals or slight distortion can give a site a gradient or an asymmetry that the structure's symmetry forbids. Where it makes a site's atoms differ, the largest is given.", "The remaining notes are on the crystal's structure and ground state.", "r²SCAN puts the magnetic metals Cr, Fe and Co too low in energy beside many of their compounds, so one that has been made can seem unstable, most of all where that element is among its competing phases.", "The magnetic orders were compared without spin–orbit coupling, which is strong on Rh, and can change which is lowest.", "r²SCAN can give a metal moments that are too large, or that the real one lacks, and can choose the wrong order."], "caution": "Some of these results are doubtful; see the notes after them.", "structure": {"cell": {"a": 4.234, "b": 12.713, "c": 6.108}, "sites": [["Fe", "2a", 0, 0, 0], ["Fe", "4i", 0, 0.3327, 0], ["Fe", "4j", 0, 0.3404, 0.5], ["Rh", "4l", 0, 0.5, 0.23], ["Rh", "8n", 0, 0.1718, 0.2444], ["Pt", "2d", 0, 0, 0.5]], "relaxed_in": "r²SCAN", "starting_structure": "a calculated one from the Alexandria database"}, "values": {"sites": {"Fe1": {"Vzz_1e21_V_per_m2": -3.9, "asymmetry": 0.59}, "Fe2": {"Vzz_1e21_V_per_m2": 1.98, "asymmetry": 0.5}, "Fe3": {"Vzz_1e21_V_per_m2": -1.25, "asymmetry": 0.8}, "Rh1": {"Vzz_1e21_V_per_m2": 2.75, "asymmetry": 0.48}, "Rh2": {"Vzz_1e21_V_per_m2": -2.35, "asymmetry": 0.7}, "Pt": {"Vzz_1e21_V_per_m2": 3.62, "asymmetry": 0.68, "Vzz_axis": "along a"}}}, "ground_state": {"method": "r²SCAN", "program": "dft", "energy_above_hull_meV_per_atom": 37, "magnetic_order": "ferromagnetic"}, "notes_on_the_results": {"notes": ["At Pt, a coarser mesh of k-points changes the gradient by 15%.", "By Löwdin's projections in the DFT code, Pt's d orbitals hold 9.03 electrons, and dxy + dx²−y² − (dxz + dyz)/2 − dz² is +0.05, with z along the axis of Vzz. These counts move charge from anions to cations, so they compare only between sites with like neighbours, and to about 0.03 electron. A positive imbalance makes Vzz more positive, but uneven p orbitals, which aren't counted, often outweigh it.", "The gradient at Pt is what is left of large parts that cancel.", "At Fe1, Fe2, Fe3, Rh1 and Rh2, a coarser mesh of k-points may change the gradient by up to a quarter, or by 0.04 × 10²¹ V/m² where it is small.", "The remaining notes are on the crystal's structure and ground state.", "The crystal's relaxation moved far from the starting structure."]}, "run_times": {"this_property": ["r²SCAN single point with electric field gradients, 3 runs (12 atoms, 1,050 k-points, spin-polarised): 51 to 99 s each on 16 vCPUs (Intel Xeon), summing to 3.4 min.", "r²SCAN search for the lowest filling of the orbitals with electric field gradients (12 atoms, 1,050 k-points, spin-polarised): 2.2 min on 16 vCPUs (Intel Xeon).", "r²SCAN single point with electric field gradients on a coarser k-mesh as a check (12 atoms, 540 k-points, spin-polarised): 2.1 min on 4 vCPUs (Intel Xeon).", "r²SCAN single point (12 atoms, 540 k-points, spin-polarised): 52 s on 16 vCPUs (Intel Xeon).", "Together these used 1.9 vCPU-hours."]}}